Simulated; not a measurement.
{"formula": "Ba3Pb5", "space_group": "Cmcm", "property": "optical response and colour of a metal", "method": {"name": "r²SCAN", "program": "dft", "known_error": "In our tests on 21 metals, its reflectance near 633 nm missed the measured one by 4 percentage points in the median, but by 19 to 28 in copper, TiN and AuAl₂, and in an earlier test by 38 in VN."}, "notes": ["The spectrum is that of independent particles, without local fields or spin–orbit coupling. The free electrons' damping isn't calculated, but taken as 0.1 eV. The transitions between bands are smeared by 0.1 eV, and their lifetimes, which would smooth peaks and dips, are left out.", "A reflectance is a flat surface's at normal incidence, and the colour is that of its mirror reflection in daylight. They and ε are means over polarisations. The film is free-standing and has that mean ε, and the sunlight is AM1.5G. The sphere is far smaller than the wavelength, and a value for a range is a mean over photon energy.", "The lowest plasmon is taken as the first energy at which ε₁ rises through zero with an ε₂ under 2, or under 5 if that zero is sharp. The strongest peak of energy loss can lie far higher. Over 8 eV ε₁ often grazes zero, so the plasmon can be many eV wide, and another zero could have counted. Its energy hasn't been tested against measurement."], "structure": {"cell": {"a": 11.305, "b": 9.227, "c": 11.459}, "sites": [["Ba", "4c", 0, 0.1401, 0.25], ["Ba", "8e", 0.2945, 0, 0], ["Pb", "4c", 0, 0.5439, 0.25], ["Pb", "8f", 0, 0.1944, 0.5556], ["Pb", "8g", 0.1984, 0.7872, 0.25]], "relaxed_in": "r²SCAN", "starting_structure": "a measured one from the Crystallography Open Database"}, "values": {"unscreened_plasma_energy_of_free_electrons_eV": 2.15, "least_unscreened_plasma_energy_over_polarisations_eV": 1.91, "polarisation_of_plasmon_and_onset": "along c", "lowest_plasmon_eV": 10.02, "interband_onset_eV": null, "reflectance_percent": {"450 nm": 53, "550 nm": 55, "633 nm": 55, "650 nm": 55}, "permittivity_at_633_nm": {"ε1": 2.1, "ε2": 23}, "interband_ε2": {"0.5 eV": 37, "0.75 eV": 23, "1 eV": 22, "1.25 eV": 18, "1.5 eV": 23, "2 eV": 23, "3 eV": 13, "5 eV": 4.9}, "colour_CIELAB": {"L*": 79, "a*": 0, "b*": 1, "C*": 1}, "sunlight_absorbed_by_an_opaque_piece_percent": 47, "daylight_through_a_10_nm_film_percent": 22, "width_of_hyperbolic_range_eV": 0.0, "absorption_of_a_small_sphere_in_water_um2_per_um3": {"400 to 700 nm": 16, "700 to 1350 nm": 4.5}, "mean_interband_ε2_from_800_to_2500_nm": 23}, "ground_state": {"method": "r²SCAN", "program": "dft", "energy_above_hull_meV_per_atom": 5, "magnetic_order": "none"}, "notes_on_the_results": {"notes": ["The free electrons' plasma energy is 2.15 eV (1.9 along a, 2.3 along b and 2.3 along c). The plasmon is given for light polarised along c, where the crystal conducts best. That polarisation's ε₁ first rises through zero at 0.42 eV, but with an ε₂ of 33 that is too damped to count as a plasmon. The lowest zero that is sharp, or has little loss, is the plasmon at 10.02 eV.", "Up to 8 eV, the mean ε₂ of the transitions between bands has a local peak of 26 at 1.7 eV. For light polarised along c, the ε₂ of the transitions between bands is already over 1 at 0.3 eV, the lowest energy that is looked at, so no onset is given. A clear window, in which it stays under 1 just above the plasmon, is looked for only where the plasmon lies under 5 eV.", "At 633 nm, by axis, ε is 1.1 + 26i along a, 5.6 + 24i along b and −0.42 + 20i along c. Depending on the polarisation, it reflects 57% along a, 54% along b and 54% along c, a contrast of 3 points.", "The absorption of a small sphere of it in water has no strong, clear peak between 0.5 and 5 eV, but rises to 106 μm² per μm³ by 5 eV. The sphere's plasmon needs ε₁ near −3.5 and a small ε₂.", "From 1.87 eV to 2.20 eV, ε₁ is negative for one polarisation and positive for another, and that is the widest of several such stretches. But to count as hyperbolic it has to be larger in size than ε₂ in both, and no such range is 0.05 eV wide. Within that stretch it comes nearest at 2.10 eV, where ε is −2.3 + 22i along a, 2.7 + 26i along b and 0.18 + 19i along c."]}, "run_times": {"this_property": ["r²SCAN single point with independent-particle optics (16 atoms, 108 k-points, 187 empty bands): 46 min on 16 vCPUs (AMD EPYC)."]}}